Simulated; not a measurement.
{"formula": "HgZnCr2O8", "space_group": "P-3m1", "property": "spin–orbit splittings at the band edges", "method": {"name": "r²SCAN with spin–orbit coupling", "program": "dft", "known_error": "In our tests on 11 semiconductors with no atom heavier than tellurium, r²SCAN's split-off energies were typically 5% under the measured ones (in Carrier and Wei, arXiv:cond-mat/0403409), while its gaps are usually too narrow, and its spin splittings have had only one test against measurement (Sakano et al., arXiv:1205.3005)."}, "notes": ["The bands, and so the gap, were made self-consistent with spin–orbit coupling, with no atom moved.", "The crystal has an inversion, which with time reversal keeps every level twofold, so no band's spins are split.", "The remaining notes are on the crystal's structure and ground state.", "The gap in r²SCAN is typically 20 to 30% too narrow, by our tests."], "structure": {"cell": {"a": 5.516, "c": 6.184}, "sites": [["Hg", "1a", 0, 0, 0], ["Zn", "1b", 0, 0, 0.5], ["Cr", "2d", "1/3", "2/3", 0.2055], ["O", "2d", "1/3", "2/3", 0.9498], ["O", "6i", 0.167, 0.833, 0.2881]], "relaxed_in": "r²SCAN", "starting_structure": "a calculated one from the Alexandria database"}, "values": {"r²SCAN_gap_without_the_coupling_eV": 2.06, "r²SCAN_gap_with_the_coupling_eV": 2.02, "valence_top_at": "Γ", "conduction_bottom_at": "L", "valence_spin_splitting_meV": 0, "valence_spin_splitting_coefficient_α_eV_Å": 0, "conduction_spin_splitting_meV": 0, "conduction_spin_splitting_coefficient_α_eV_Å": 0}, "ground_state": {"method": "r²SCAN", "program": "dft", "energy_above_hull_meV_per_atom": 50, "magnetic_order": "none"}, "notes_on_the_results": {"notes": ["Without the coupling, neither edge is a threefold level that lies clear of the other bands, so no split-off energy is given."]}, "run_times": {"this_property": ["r²SCAN+SOC single point with band energies (12 atoms, 4×4×4 k-mesh, with a search for the band edges over many further k-points): 5 s on 16 vCPUs (Intel Xeon)."]}}